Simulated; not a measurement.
{"formula": "K4Fe2O5", "space_group": "P2_1/c", "property": "surface energy and band edges", "of": {"face": "(0 1 1)", "termination": "O, with K at 0.10 Å beneath it as cut"}, "method": {"name": "r²SCAN+U (U = 2.5 eV on Fe) on a slab, with HSE06 for the band edges that are marked so", "program": "dft", "known_error": "Magnets with a gap are untested, and on ten faces of other crystals ionisation energies were on average 0.8 eV too low in r²SCAN and 0.4 eV off in HSE06, and up to 1.7 and 1.1 too low. No slab in those tests had a U."}, "notes": ["The slab was started in the crystal's magnetic order, and no other was tried at the face.", "The band edges are the crystal's own, and leave out the face's states in the gap.", "The moments are sizes, for each element's outermost atoms, however deep those lie. Each is within a sphere whose radius is about 0.4 of its atom's shortest bond, so a change in that bond at the face changes the value by that alone.", "The cut breaks 16.5 K–O (2.63 to 3.44 Å) and 2.8 Fe–O (1.92 Å) bonds per nm², for the two new faces together.", "With a U, the d or f electrons at a face may have several states, and no other was sought.", "The slab is bare and stoichiometric. A learned potential (PET-OMat) chose its cut and starting positions, from which r²SCAN+U relaxed it, with its middle held. A reconstruction may have been missed.", "The remaining notes are on the crystal's structure and ground state.", "In our tests on oxides, the gap in r²SCAN with a U missed measured ones by 0.5 eV on average, and was about as often too wide as too narrow.", "r²SCAN+U can choose the wrong magnetic order, or give one to a crystal that really has none."], "caution": "Some of these results are doubtful; see the notes after them.", "structure": {"cell": {"a": 6.401, "b": 5.923, "c": 9.972, "beta": 103.51}, "sites": [["K", "4e", 0.2332, 0.1213, 0.4836], ["K", "4e", 0.4043, 0.5913, 0.6629], ["Fe", "4e", 0.0932, 0.6135, 0.3449], ["O", "2a", 0, 0, 0], ["O", "4e", 0.0996, 0.1455, 0.7301], ["O", "4e", 0.3633, 0.7341, 0.403]], "relaxed_in": "r²SCAN+U (U = 2.5 eV on Fe)", "starting_structure": "a calculated one from the Materials Project", "slab": {"atoms": 88, "thickness_A": 20.2, "surface_cell": {"a": 6.4, "b": 11.6, "gamma": 101.6}}}, "values": {"surface_energy_J_per_m2": 0.68, "ionisation_energy_eV": 3.49, "electron_affinity_eV": 0.19, "ionisation_energy_hse06_eV": 4.12, "electron_affinity_hse06_eV": -0.15, "gap_at_face_eV": 0.93, "filled_surface_states_above_valence_top_eV": 0.52, "empty_surface_states_below_conduction_bottom_eV": 1.84, "tensile_surface_stress_averaged_over_directions_N_per_m": 0.5, "outer_atoms_move_out_from_slab_middle_A": {"O": -0.18}, "moment_within_spheres_of_topmost_atoms_μB": {"Fe": 3.42}, "their_moment_within_spheres_in_the_crystal_μB": {"Fe": 3.63}}, "ground_state": {"method": "r²SCAN+U", "program": "dft", "energy_above_hull_meV_per_atom": 0, "magnetic_order": "antiferromagnetic"}, "notes_on_the_results": {"notes": ["Relaxing moves K atoms by up to 1.6 Å, so the values are of a face that has rearranged, and may no longer end as it was cut.", "The remaining notes are on the crystal's structure and ground state.", "Learned potentials relaxed some other structures of this formula and put them higher, and DFT didn't calculate them, so one may still be lower."]}, "run_times": {"this_property": ["The learned potential PET-OMat, first guess at the structure, which DFT may not use (22 atoms): 11 s on 4 vCPUs (AMD EPYC).", "The learned potential PET-OMat, screening and relaxations of candidate slabs, 4 runs: from 59 s (at most 96 atoms, 1 face) to 4.9 min (at most 96 atoms, 15 faces) on 16 vCPUs, summing to 10 min.", "r²SCAN+U relaxation in a fixed cell, 6 runs (spin-polarised, cell with vacuum): from 59 s (66 atoms, 6 k-points, 4 steps) to 3.2 min (88 atoms, 8 k-points, 5 steps) on 16 vCPUs (AMD EPYC), summing to 10 min.", "r²SCAN+U single point, 12 runs (spin-polarised): from 19 s (22 atoms, 60 k-points) to 4.3 min (88 atoms, 15 k-points, cell with vacuum) on 16 vCPUs, summing to 14 min.", "r²SCAN+U single point with band energies, 3 runs (spin-polarised, cell with vacuum): from 2.4 min (66 atoms, 12 k-points, bands at 18 k-points) to 7.2 min (88 atoms, 15 k-points, bands at 17 k-points) on 16 vCPUs (AMD EPYC), summing to 13 min.", "r²SCAN+U single point with band energies, 2 runs (22 atoms, bands at 1 k-point, spin-polarised): 27 s (18 k-points) and 31 s (24 k-points) on 4 vCPUs (Intel Xeon).", "HSE06 single point with band energies (22 atoms, 18 k-points, bands at 3 k-points, spin-polarised): 56 s on 16 vCPUs (AMD EPYC).", "HSE06 single point, 3 runs (spin-polarised, cell with vacuum): from 2.2 min (44 atoms, 6 k-points) to 7.0 min (66 atoms, 6 k-points) on 16 vCPUs, summing to 11 min.", "Together these used 16 vCPU-hours.", "These runs were for 3 cuts of its faces together."]}}